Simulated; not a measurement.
{"film": "Mo", "face": "Mo(110)", "precursor": "MoOCl3", "co_reactants": ["Al(CH3)3"], "about": "A calculated cycle of thermal atomic layer deposition (ALD), in growth on one face of the film itself, so it says nothing of nucleation on another material. Its values are calculated, and use a measurement only where they say so. The precursor and the process may never have been tried, and volatility wasn't calculated. * marks an adsorbed species, (g) a gas and (s) a solid. Formulas show which atoms are joined, and no multiple bonds.", "caveat": "In rev-vdW-DF2's tests of this slab with Cl, CO and an adatom, a finer k-mesh than the energies' moved an energy of adsorption by up to 0.03 eV (1.5%), a wider cell (where the site was the same) by 0.02 eV (0.8%), and more held layers by 0.02 eV (0.9%), where the percentages are of those energies' mean size.", "series": ["Thermal ALD on Mo(110) with Al(CH3)3, in which the metal's precursor changes", "Thermal ALD on Mo(110) from MoOCl3, in which the co-reactant changes", "Thermal ALD from MoOCl3 and Al(CH3)3, in which the film or its face changes"], "conditions": "MoOCl3 at 10 Pa for 2 s, then Al(CH3)3 at 100 Pa for 10 s, each followed by 5 s in vacuum. Single MoOCl3 units are in equilibrium with larger molecules, which are taken to land as such units with no barrier. Single Al(CH3)3 units are in equilibrium with larger molecules, which are taken to land as such units with no barrier.", "method": {"slab": "The slab was cut from the crystal at rev-vdW-DF2's lattice (a = 3.149 Å), and is 6.7 Å thick, with its lowest 50% of atoms held.", "dft": "Plane-wave PAW DFT in our DFT code. Each adsorbed fragment and each step was calculated alone on a slab about 11 to 14 Å wide. Learned potentials proposed poses and paths, and rev-vdW-DF2 gave the structures and the adsorbates' harmonic vibrations. r²SCAN+rVV10, optB88-vdW and RPBE are single points on those. optB88-vdW is close kin to rev-vdW-DF2, so their agreement shows little. RPBE has no dispersion, and can leave a molecule unbound on those structures, which acts as a false barrier to its landing, so its kinetics means little for bulky precursors.", "network": "The steps were listed by rule: the loss of each ligand, the scissions of small fragments, chosen transfers of H and of ligands, and the ways to volatile products. A step outside that list may be faster. A metal complex or silane that any of our cycles doses is taken only in the pose in which it lands, even where a step makes it on the face. Some have a form that is lower by 0.2 to about 2 eV, so such a step can be far too slow. No step here joins C* to C2*, which can matter. The co-reactant by itself runs on all this cycle's steps, which depend on the precursor's ligands, so its own deposit, and whether growth counts as self-limited, can differ greatly between cycles on one face.", "rates": "Harmonic transition-state theory, on the adsorbates' own modes less a saddle's lowest, with those under 50 cm⁻¹ raised to that, and ideal gases with their full entropy. There's no tunnelling, and equivalent paths count once. Diffusion and a molecule's landing in its adsorbed state are assumed to have no barrier. An atom joins or leaves a solid, with no barrier, as a bare adatom. On a flat face a lone one usually lies well above the solid, so the last ligand may leave more easily at a real step or island. A metal atom can also do so with one of the face's O, as at a kink, and in a further run with one halogen. Either can give etching, which may or may not be real. Where DFT's layers of a compound film's own elements, or of Al or Zn, gather into islands, atoms also pass straight between those and the solids, which can speed etching as well as growth, though a step's values are a lone adatom's. Other atoms first have to leave theirs.", "simulation": "Our own mean-field rate equations, with 15 sites a nm² and nothing fitted to measurements, ran from the clean face for up to 100 cycles. Residues can go on building up for thousands, so even a growth that isn't marked as still changing may later fall, or stop. By-products never return, one with a metal, Si or B but no C or H leaves no faster than its vapour pressure in that functional allows (where it isn't also a reactant, and the calculated solids and 100 Pa of O2 can make it up; RPBE's is often many powers of ten above the others', and can give false etching), and the face keeps its structure. In a cycle, residues stay on top and block the face, and a solid that their chemical potentials favour is only noted. The precursor was also run by itself, on the steps that all its cycles on this face share, and once more with its metal's carbides, nitrides, oxides and phosphides free to grow and one atomic layer of the film within reach. Any carbon of its own can also become graphite, with no barrier, in a third such run, and in no other. In those three its own O, and its N except on a nitride, are crowded as its other fragments are. No other solid has a surface of its own, so the model can miss the growth of an oxide that ends a real window. The cycles ended sooner only where they repeated exactly, or were very slow to integrate. Any others are marked as still changing if their deposit varied by over 5% plus 0.005 atoms a nm² in the last 30, unless they swing. A swing's mean can depend on the time steps. Bare foreign adatoms that are under 1e-20 a site name no solid, unless the face also holds islands of them, or bare carbon chains.", "crowding": "A fragment's binding weakens as in DFT's layers of it, or of one with the same two or more atoms other than H, and steeply beyond the densest, which a small cell can make too sharp for a large ligand. Any other, and NH3, is raised by the layer's spreading pressure times its van der Waals footprint, and if it's volatile by at most its binding. Any attraction in DFT's layers is left out, unless single atoms gather into islands. A gas with a calculated vapour pressure counts as volatile above 1e-4 Pa, a sharp switch that can itself start or stop the growth. Only this cycle's own layers lend their curves, so another cycle on this face may crowd the same fragment differently. A molecule that may lie on top of the layer takes almost no room, so one that evaporates slowly can pile up past a layer. A metal complex's saddle is raised as its reactants are, and any other by the mean of its two sides. There are no hydrogen bonds between unlike species, so NH3 and H2O are hindered too much. In 5678 of our rev-vdW-DF2 calculations of a fragment or a saddle in a layer of another, made after this rule was chosen, the mean rise was 0.52 eV, and 0.80 eV by this rule, whose mean error was 0.50 eV (77% of the rises' mean size). 40% of those layers were of O, CO, Cl or F, and 75% on pure metals. A full layer can jam, since a step's products need their whole size in it, which can give a false lack of growth. Growth can be very sensitive to those sizes: making one residue 7% smaller cut one cycle's a hundredfold, and giving fragments that differ only in H their own sizes, in place of one, moved some onsets by over 200 K, in several functionals alike. The model also assumes that H crowds only H, that bare metal atoms crowd only each other, that a co-reactant's own O, N, halogen, Si, B, Al or Zn species crowd only each other (but for O beside a halide or oxide precursor), and that all the rest crowd each other. In DFT's layers those groups do crowd each other. The assumption stands in for a real layer's defects and for reactions on top of it, so the groups' amounts can add up to more than a real face holds. One further run has a single group."}, "checks_against_measurements": ["This model missed our pass mark against published processes (70% of each outcome right, and temperatures within 50 K, better than guessing their median and 75% in order). So did an earlier version, whose cases guided its changes. It ran at its own doses, on flat faces, and is fitted to no case, but wasn't built blind to any. Growth counted, self-limited or not, at any temperature that the paper tried, unless one foreign solid stayed favoured. The figures are rev-vdW-DF2's. Its new cases are too few for a pass. Of 6 processes that grew the metal, it grew it in 3, but all of those are just old cases with one more dose. In 6 that grew an oxide or a nitride, it grew no metal, but nothing else either. For 7 precursors, its temperatures of decomposition were a mean 219 K from the published ones (42% of the absolute temperature; +162 K with its sign), or 120 K (23%; +40 K) if their carbon can become graphite, against 85 K for guessing their median. Many of the published ones are only upper bounds, and one is disputed. On the old cases, which are no test of the changes, it grew the metal in 19 of the 24 that did (RPBE in 4, and rev-vdW-DF2 in 2 if every adsorbate crowds every other), and wrongly in 3 of the 11 that didn't. It was off by 78 K (16%; +58 K) in 18 lowest reported temperatures of growth, against 47 K for guessing, and by 267 K (50%; +255 K) in 8 of decomposition, or 126 K (24%; +37 K) with graphite, against 86 K. Temperatures outside 50 to 650 °C count as those ends, and without graphite 9 of the 15 precursors didn't decompose below 650 °C. Most of the processes that grew the metal burn the ligands of Ru, Rh or Ir, and none confirms the model's growth from a chloride, or of a silicide or an aluminide.", "Against the tabulated enthalpies of 26 whole reactions of 12 precursors (halides, carbonyls and RuO₄), for each molecule of precursor, the mean absolute error was 1.57 eV (47% of the mean size) in rev-vdW-DF2, 1.59 (47%) in r²SCAN+rVV10, 1.94 (57%) in optB88-vdW and 1.76 (52%) in RPBE. Every one was too far uphill in every method, so the methods' spread doesn't show this error. VASP repeated three of them in all but RPBE, and was a further 0.05 to 0.36 eV uphill (2% to 13% of the error). In rev-vdW-DF2, 93 differences between them of over 0.3 eV (5.1 on average) were 15% off, and 95% had the right sign. So rev-vdW-DF2 missed our pass mark (0.5 eV and 15%). For 3 that burn two precursors' ligands, the mean absolute error was 5.53 eV (8.9% of the mean size) in rev-vdW-DF2, 4.46 (7.1%) in r²SCAN+rVV10, 5.67 (9.1%) in optB88-vdW and 4.88 (7.8%) in RPBE. So rev-vdW-DF2 missed our pass mark (the same).", "Against 15 barriers of small molecules on Ru, Rh, Ir and NiAl, derived from measurements (three are those of functionals that match molecular beams, one of them RPBE), the mean absolute error was 0.41 eV (46% of the mean size) in rev-vdW-DF2, 0.50 (55%) in r²SCAN+rVV10, 0.35 (39%) in optB88-vdW and 0.16 (18%) in RPBE. On average rev-vdW-DF2 put the 7 from the gas 0.56 eV (77%) too low, the 5 splittings on the surface 0.29 eV (31%) too low and the 3 recombinations 0.28 eV (22%) too high. In rev-vdW-DF2, 29 differences between them of over 0.2 eV (0.87 on average) were 58% off, and 86% had the right sign. So rev-vdW-DF2 missed our pass mark (0.2 eV and 25%, with differences under 50% off and 85% right in sign). RPBE met it. Trends between faces are barely tested. No measured case had a halogen, a precursor or a large ligand, or was on Mo or a silicide.", "Against 9 binding energies of H, O and small molecules on Ru, Rh and Ir, derived from measurements, the mean absolute error was 0.33 eV (29% of the mean size) in rev-vdW-DF2, 0.49 (43%) in r²SCAN+rVV10, 0.33 (29%) in optB88-vdW and 0.29 (25%) in RPBE. In rev-vdW-DF2, all of them were too strong. RPBE's error is mostly that of NH₃ and two alkanes, which it binds too weakly or not at all. In rev-vdW-DF2, 7 differences between them of over 0.2 eV (0.61 on average) were 25% off, and 100% had the right sign. So rev-vdW-DF2 missed our pass mark (0.2 eV and 25%, with differences under 50% off and 85% right in sign). Trends between faces are barely tested. No measured case had a halogen, a precursor or a large ligand, or was on Mo or a compound."], "this_network": {"fragments": 69, "steps": {"with a saddle": 109, "with no saddle on their lowest proposed path": 9, "with an estimated top": 10, "dropped, since a fragment of theirs falls apart by itself": 3, "left out for want of a value": 1}, "layers": 14, "left_out": ["MoCl* + H* → Mo* + HCl*"]}, "how_steps_are_given": "Each functional's list is the reaction energy and the barrier (electronic, in eV), and log10 of the rate constant per second at 200, 300 and 400 °C. All are for the bare face, and count from reactants that lie apart, so crowding changes them. A rate is the constant times each reactant's coverage, and a landing's is for one site at its dose's pressure. The bonds and the prefactor are rev-vdW-DF2's, and the prefactor goes with the electronic barrier at 300 °C. The lists of fastest steps rank only scissions, chosen transfers and desorption, and not additions or most other reverse steps, which may be faster.", "cycle": {"simulation": "rev-vdW-DF2's at 400 °C", "outcome": "no growth of Mo, with solid C favoured", "route": "A closed route for one unit of film, which doesn't run at any useful rate. It's pieced together from the commonest steps in any of that simulation's cycles, with a preference for taking up a co-reactant and for ordinary by-products.", "net": {"reaction": "MoOCl3(g) + Al(CH3)3(g) → Mo(s) + AlCl3(g) + CO(g) + 1/2 H2(g) + 2 CH4(g)", "electronic energy, and free energy at 200, 300 and 400 °C with each gas at 1 bar, in eV": {"rev-vdW-DF2": [-1.84, -3.06, -3.29, -3.52], "r²SCAN+rVV10": [-1.76, -2.99, -3.21, -3.44], "optB88-vdW": [-1.72, -2.94, -3.17, -3.4], "RPBE": [-1.63, -2.86, -3.09, -3.31]}, "agreement": "The functionals agree on the sign at 300 °C, where they differ by up to 0.20 eV, or 6% of its mean size.", "by_other_methods": {"about": "Enthalpy at 298 K, partly from measurement. The gases and the solid's free atoms are in each method, in Gaussians, with rev-vdW-DF2's vibrations. The atoms condense by their elements' measured enthalpies of sublimation (CRC Handbook, 2000), and a compound forms from its elements in rev-vdW-DF2. It has no spin–orbit coupling, whose lowering of a heavy atom would put deposition further downhill. No rate or simulation uses it. Against the tabulated enthalpies of 12 reductions of gaseous halides and oxides by H₂, the mean absolute error was 0.46 eV (20% of the mean size) in ωB97M-V, 0.55 (23%) in ωB97M(2) and 0.35 (15%) in CCSD(T). So ωB97M-V missed our pass mark (0.5 eV and 15%). On the 26 reactions by which the slabs' methods were checked, the mean absolute error was 0.72 eV (21% of the mean size) in ωB97M-V, 0.85 (25%) in ωB97M(2) and 0.32 (9.4%) in CCSD(T). On the 3 that burn ligands, the mean absolute error was 1.68 eV (2.7% of the mean size) in ωB97M-V, 1.68 (2.7%) in ωB97M(2) and 0.32 (2.1%) in CCSD(T) (on the 1 that gave a value). No scored case had Rh or Ir.", "enthalpy_at_25_°C_eV": {"CCSD(T)": -3.46, "ωB97M-V": -3.51, "ωB97M(2)": -2.96}}}, "doses": [{"dose": "MoOCl3", "sum": "MoOCl3(g) + 2 Al* → Mo(s) + AlCl3(g) + AlO*", "steps": [{"step": "MoOCl3(g) → MoOCl3*", "rev-vdW-DF2": [-5.36, 0.0, 3.7, 3.7, 3.7], "r²SCAN+rVV10": [-5.81, 0.0, 3.7, 3.7, 3.7], "optB88-vdW": [-5.28, 0.0, 3.7, 3.7, 3.7], "RPBE": [-3.18, 0.0, 3.7, 3.7, 3.7]}, {"step": "MoOCl3* → MoOCl2* + Cl*, with no saddle by assumption", "note": "Many starts of MoOCl3* fell apart as they relaxed on the learned potential PET-MAD, so the simulation lets it split and rejoin with no saddle, beside any path that has one. DFT didn't test that.", "reaction_energy_eV": {"rev-vdW-DF2": -0.36, "r²SCAN+rVV10": -0.29, "optB88-vdW": -0.4}}, {"step": "Al* + Cl* → AlCl*", "rev-vdW-DF2": [0.35, 0.62, 6.5, 7.6, 8.4], "r²SCAN+rVV10": [0.35, 0.69, 5.7, 7.0, 7.9], "optB88-vdW": [0.31, 0.6, 6.7, 7.8, 8.6], "RPBE": [-0.07, 0.52, 7.5, 8.5, 9.2], "bonds_at_the_saddle": "Al–Cl 2.33 Å", "log10_prefactor": 13.1}, {"step": "AlCl* + Cl* → AlCl2*", "rev-vdW-DF2": [0.66, 0.68, 5.2, 6.4, 7.3], "r²SCAN+rVV10": [0.74, 0.78, 4.1, 5.6, 6.6], "optB88-vdW": [0.64, 0.66, 5.4, 6.6, 7.5], "RPBE": [0.83, 0.88, 3.0, 4.7, 5.8], "bonds_at_the_saddle": "Al–Cl 2.44 Å", "log10_prefactor": 12.4}, {"step": "AlCl2* + Cl* → AlCl3*", "note": "Its lowest proposed path had no saddle. Any further barrier is the height of a pose on that path over the lowest one. In DFT further bonds parted beyond its top.", "rev-vdW-DF2": [0.49, 6.4, 7.5, 8.2], "r²SCAN+rVV10": [0.43, 0.68, 5.1, 6.4, 7.3], "optB88-vdW": [0.44, 0.64, 5.6, 6.7, 7.6], "RPBE": [0.3, 0.88, 2.9, 4.6, 5.7], "log10_prefactor": 12.3}, {"step": "AlCl3* → AlCl3(g)", "rev-vdW-DF2": [2.45, 2.45, -9.1, -4.7, -1.7], "r²SCAN+rVV10": [2.73, 2.73, -12.1, -7.2, -3.8], "optB88-vdW": [2.43, 2.43, -8.9, -4.6, -1.6], "RPBE": [1.31, 1.31, 3.1, 5.3, 6.9], "log10_prefactor": 16.8}, {"step": "MoO2Cl2* → MoO2Cl* + Cl*, with no saddle by assumption", "note": "Many starts of MoO2Cl2* fell apart as they relaxed on the learned potential PET-MAD, so the simulation lets it split and rejoin with no saddle, beside any path that has one. DFT didn't test that.", "reaction_energy_eV": {"rev-vdW-DF2": -0.38, "r²SCAN+rVV10": -0.42, "optB88-vdW": -0.4, "RPBE": -0.48}}, {"step": "MoO2Cl* → MoO2* + Cl*", "rev-vdW-DF2": [-0.5, 0.22, 10.1, 10.5, 10.8], "r²SCAN+rVV10": [-0.49, 0.26, 9.7, 10.2, 10.5], "optB88-vdW": [-0.46, 0.21, 10.2, 10.6, 10.9], "RPBE": [-0.39, 0.13, 11.0, 11.3, 11.5], "bonds_at_the_saddle": "Mo–Cl 2.37 Å", "log10_prefactor": 12.5}, {"step": "MoO2* → MoO* + O*", "rev-vdW-DF2": [0.02, 10.8, 11.1, 11.3], "r²SCAN+rVV10": [-0.01, 10.8, 11.1, 11.3], "optB88-vdW": [-0.01, 0.15, 11.0, 11.3, 11.5], "RPBE": [-0.07, 0.07, 11.8, 11.9, 12.0], "bonds_at_the_saddle": "Mo–O 3.15 Å", "log10_prefactor": 12.6}, {"step": "MoO* → Mo(s) + O*, as at a kink, with no saddle by assumption", "reaction_energy_eV": {"rev-vdW-DF2": -1.58, "r²SCAN+rVV10": -1.63, "optB88-vdW": -1.51, "RPBE": -1.52}}, {"step": "MoOCl2* + O* → MoO2Cl2*", "note": "In DFT further bonds parted beyond its top.", "rev-vdW-DF2": [0.33, 0.62, 5.9, 7.1, 7.9], "r²SCAN+rVV10": [0.31, 0.66, 5.4, 6.7, 7.5], "optB88-vdW": [0.39, 0.61, 6.0, 7.1, 7.9], "RPBE": [0.53, 0.61, 6.0, 7.1, 7.9], "bonds_at_the_saddle": "Mo–O 2.79 Å", "log10_prefactor": 12.5}, {"step": "Al* + O* → AlO*", "rev-vdW-DF2": [0.28, 0.46, 7.9, 8.8, 9.4], "r²SCAN+rVV10": [0.33, 6.8, 7.9, 8.6], "optB88-vdW": [0.26, 0.46, 7.9, 8.8, 9.4], "RPBE": [0.35, 0.5, 7.5, 8.4, 9.1], "bonds_at_the_saddle": "Al–O 2.72 Å", "log10_prefactor": 12.8}]}, {"dose": "Al(CH3)3", "sum": "Al(CH3)3(g) + AlO* → 2 Al* + CO(g) + 1/2 H2(g) + 2 CH4(g)", "steps": [{"step": "Al(CH3)3(g) → Al(CH3)3*", "rev-vdW-DF2": [-1.86, 0.0, 5.0, 4.9, 4.9], "r²SCAN+rVV10": [-2.17, 0.0, 5.0, 4.9, 4.9], "optB88-vdW": [-1.77, 0.0, 5.0, 4.9, 4.9], "RPBE": [-0.57, 0.0, 4.7, 3.7, 3.1]}, {"step": "Al(CH3)3* → Al(CH3)2* + CH3*", "note": "Its lowest proposed path had no saddle. Any further barrier is the height of a pose on that path over the lowest one.", "rev-vdW-DF2": [-0.53, 0.0, 13.0, 13.1, 13.1], "r²SCAN+rVV10": [-0.52, 0.0, 13.0, 13.1, 13.1], "optB88-vdW": [-0.49, 0.0, 13.0, 13.1, 13.1], "RPBE": [-0.64, 0.0, 13.0, 13.1, 13.1], "log10_prefactor": 13.1}, {"step": "Al(CH3)2* → Al(CH3)* + CH3*", "note": "Its lowest proposed path had no saddle. Any further barrier is the height of a pose on that path over the lowest one.", "rev-vdW-DF2": [-0.7, 0.0, 13.0, 12.9, 12.8], "r²SCAN+rVV10": [-0.75, 0.0, 13.0, 13.1, 13.1], "optB88-vdW": [-0.63, 0.05, 12.1, 12.1, 12.1], "RPBE": [-0.6, 0.11, 11.5, 11.6, 11.6], "log10_prefactor": 12.9}, {"step": "AlO* → Al* + O*", "rev-vdW-DF2": [-0.28, 0.18, 10.8, 11.1, 11.4], "r²SCAN+rVV10": [-0.33, 0.23, 10.3, 10.7, 11.0], "optB88-vdW": [-0.26, 0.2, 10.6, 11.0, 11.2], "RPBE": [-0.35, 0.15, 11.1, 11.4, 11.6], "bonds_at_the_saddle": "Al–O 2.72 Å", "log10_prefactor": 12.7}, {"step": "CH3* → CH2* + H*", "rev-vdW-DF2": [-0.24, 0.65, 7.5, 8.5, 9.2], "r²SCAN+rVV10": [-0.32, 0.68, 7.2, 8.2, 9.0], "optB88-vdW": [-0.21, 0.69, 7.1, 8.2, 8.9], "RPBE": [-0.2, 0.69, 7.2, 8.2, 9.0], "bonds_at_the_saddle": "C–H 1.59 Å", "log10_prefactor": 14.3}, {"step": "CH2* → CH* + H*", "rev-vdW-DF2": [-0.77, 11.3, 11.5, 11.6], "r²SCAN+rVV10": [-0.85, 0.16, 11.4, 11.5, 11.7], "optB88-vdW": [-0.77, 0.2, 11.0, 11.2, 11.4], "RPBE": [-0.75, 0.18, 11.2, 11.4, 11.5], "bonds_at_the_saddle": "C–H 1.51 Å", "log10_prefactor": 13.0}, {"step": "CH* → C* + H*", "rev-vdW-DF2": [-0.01, 1.11, 2.3, 4.2, 5.5], "r²SCAN+rVV10": [-0.03, 1.18, 1.5, 3.5, 4.9], "optB88-vdW": [0.04, 1.17, 1.6, 3.6, 5.0], "RPBE": [0.16, 1.24, 0.9, 3.0, 4.5], "bonds_at_the_saddle": "C–H 1.53 Å", "log10_prefactor": 13.9}, {"step": "C* + O* → CO*", "rev-vdW-DF2": [1.73, 2.56, -13.8, -9.0, -5.7], "r²SCAN+rVV10": [1.88, 2.79, -16.1, -11.0, -7.4], "optB88-vdW": [1.71, 2.54, -13.5, -8.8, -5.5], "RPBE": [1.4, 2.42, -12.3, -7.8, -4.7], "bonds_at_the_saddle": "C–O 1.88 Å", "log10_prefactor": 13.5}, {"step": "CO* → CO(g)", "rev-vdW-DF2": [1.97, 1.97, -4.7, -1.1, 1.4], "r²SCAN+rVV10": [2.17, 2.17, -6.7, -2.8, -0.1], "optB88-vdW": [1.91, 1.91, -4.0, -0.5, 1.8], "RPBE": [1.45, 1.45, 0.9, 3.5, 5.3], "log10_prefactor": 16.2}, {"step": "2 H* → H2*, with no saddle by assumption", "times": "1/2", "note": "Many starts of H2* fell apart as they relaxed on the learned potential PET-MAD, so the simulation lets it split and rejoin with no saddle, beside any path that has one. DFT didn't test that.", "reaction_energy_eV": {"rev-vdW-DF2": 1.01, "r²SCAN+rVV10": 1.13, "optB88-vdW": 0.99, "RPBE": 0.95}}, {"step": "H2* → H2(g)", "times": "1/2", "rev-vdW-DF2": [0.4, 0.4, 10.5, 11.1, 11.6], "r²SCAN+rVV10": [0.49, 0.49, 9.5, 10.3, 10.9], "optB88-vdW": [0.35, 0.35, 11.0, 11.6, 11.9], "RPBE": [0.21, 0.21, 12.6, 12.8, 13.0], "log10_prefactor": 14.7}, {"step": "Al(CH3)* + H* → Al* + CH4*", "times": "2", "note": "Its top isn't a converged saddle, but is held where a learned potential's was.", "rev-vdW-DF2": [0.69, 1.31, -2.2, 0.1, 1.7], "r²SCAN+rVV10": [0.83, 1.38, -3.0, -0.5, 1.2], "optB88-vdW": [0.66, 1.45, -3.7, -1.2, 0.6], "RPBE": [0.66, 1.79, -7.3, -4.1, -1.9], "log10_prefactor": 11.6}, {"step": "Al* + CH3* → Al(CH3)*", "rev-vdW-DF2": [0.12, 0.78, 4.6, 6.1, 7.1], "r²SCAN+rVV10": [0.14, 0.82, 4.2, 5.8, 6.8], "optB88-vdW": [0.03, 0.74, 5.0, 6.4, 7.4], "RPBE": [-0.33, 0.67, 5.8, 7.0, 7.9], "bonds_at_the_saddle": "Al–C 2.18 Å", "log10_prefactor": 13.0}, {"step": "CH4* → CH4(g)", "times": "2", "rev-vdW-DF2": [0.12, 0.12, 11.2, 11.2, 11.2], "r²SCAN+rVV10": [0.16, 0.16, 10.8, 10.9, 10.9], "optB88-vdW": [0.16, 0.16, 10.8, 10.9, 11.0], "RPBE": [-0.08, 0.0, 13.0, 13.0, 12.7], "log10_prefactor": 12.3}]}]}, "competing_reactions": {"fastest_steps_of_each_reactant_and_ligand": {"MoOCl3*": [{"step": "MoOCl3* → MoOCl2* + Cl*, with no saddle by assumption", "values": "as above"}, {"step": "MoOCl3* + Al(CH3)2* → Al(CH3)2Cl* + MoOCl2*", "note": "In DFT further bonds parted beyond its top.", "rev-vdW-DF2": [0.07, 0.13, 10.9, 11.1, 11.3], "r²SCAN+rVV10": [0.12, 0.2, 10.2, 10.6, 10.8], "optB88-vdW": [0.01, 0.1, 11.2, 11.4, 11.5], "RPBE": [-0.04, 0.18, 10.4, 10.7, 10.9], "bonds_at_the_saddle": "Mo–Cl 2.85 Å, Al–Cl 3.67 Å", "log10_prefactor": 12.3}, {"step": "MoOCl3* → MoOCl2* + Cl*", "rev-vdW-DF2": [-0.36, 0.2, 10.3, 10.6, 10.9], "r²SCAN+rVV10": [-0.29, 0.24, 9.9, 10.3, 10.6], "optB88-vdW": [-0.4, 0.18, 10.5, 10.9, 11.1], "RPBE": [10.6, 10.9, 11.1], "bonds_at_the_saddle": "Mo–Cl 3.12 Å", "log10_prefactor": 12.4}, {"step": "MoOCl3* → MoOCl3(g)", "rev-vdW-DF2": [5.36, 5.36, -37.1, -27.3, -20.4], "r²SCAN+rVV10": [5.81, 5.81, -41.9, -31.3, -23.8], "optB88-vdW": [5.28, 5.28, -36.2, -26.6, -19.8], "RPBE": [3.18, 3.18, -13.8, -8.1, -4.1], "log10_prefactor": 19.8}], "Al(CH3)3*": [{"step": "Al(CH3)3* → Al(CH3)2* + CH3*", "values": "as above"}, {"step": "MoOCl3* + Al(CH3)3* → Al(CH3)3Cl* + MoOCl2*", "note": "Its top isn't a converged saddle, but is held where a learned potential's was.", "rev-vdW-DF2": [0.84, 1.03, 2.5, 4.5, 5.9], "r²SCAN+rVV10": [1.07, 1.18, 1.0, 3.2, 4.8], "optB88-vdW": [0.64, 1.0, 2.8, 4.7, 6.1], "RPBE": [0.14, 1.19, 0.8, 3.1, 4.6], "log10_prefactor": 13.6}, {"step": "Al(CH3)3* → Al(CH3)3(g)", "rev-vdW-DF2": [1.86, 1.86, -0.5, 2.9, 5.3], "r²SCAN+rVV10": [2.17, 2.17, -3.8, 0.2, 3.0], "optB88-vdW": [1.77, 1.77, 0.4, 3.7, 6.0], "RPBE": [0.57, 0.57, 13.0, 13.1, 13.1], "log10_prefactor": 19.3}], "CH3*": [{"step": "CH3* → CH2* + H*", "values": "as above"}, {"step": "CH3* + O* → CH2* + OH*", "rev-vdW-DF2": [0.88, 1.38, -0.5, 1.8, 3.5], "r²SCAN+rVV10": [0.85, 1.44, -1.2, 1.3, 3.1], "optB88-vdW": [0.91, 1.45, -1.3, 1.2, 3.0], "RPBE": [0.91, 1.44, -1.2, 1.3, 3.1], "bonds_at_the_saddle": "C–H 1.57 Å, H–O 1.21 Å", "log10_prefactor": 14.0}, {"step": "CH3* → CH3(g)", "rev-vdW-DF2": [2.68, 2.68, -11.1, -6.3, -2.9], "r²SCAN+rVV10": [2.65, 2.65, -10.8, -6.0, -2.7], "optB88-vdW": [2.58, 2.58, -10.0, -5.3, -2.1], "RPBE": [2.04, 2.04, -4.3, -0.7, 1.9], "log10_prefactor": 17.3}]}, "the_precursor_alone": {"about": "One dose and purge of the precursor on the clean face at 400 °C, in rev-vdW-DF2's simulation.", "gases_given_off_less_taken_up_per_nm2": {"MoOCl3(g)": -42000, "MoCl4(g)": 21000, "MoO2Cl2(g)": 21000, "MoOCl4(g)": 1.0, "MoOCl2(g)": 0.3, "MoCl3(g)": 0.089}, "left_on_each_nm2": {"O*": 8.6, "Cl*": 4.0}, "doubt": "For its gases to leave at 400 °C, the model's crowding has to weaken their binding: MoCl4's by at least 3.1 eV, MoO2Cl2's by at least 2.4 eV, MoOCl4's by at least 3.6 eV and MoOCl2's by at least 2.4 eV. On a real face they may stay, or react in another way.", "one_of_its_routes": "MoOCl3(g) → 1/2 MoCl4(g) + 1/2 MoO2Cl2(g)", "steps": [{"step": "MoOCl3(g) → MoOCl3*", "values": "as above"}, {"step": "MoOCl3* → MoOCl2* + Cl*, with no saddle by assumption", "times": "1/2", "values": "as above"}, {"step": "MoOCl3* + Cl* → MoOCl4*", "times": "1/2", "rev-vdW-DF2": [1.06, 1.06, 1.4, 3.3, 4.7], "r²SCAN+rVV10": [1.11, 1.11, 0.9, 3.0, 4.4], "optB88-vdW": [1.06, 1.06, 1.3, 3.3, 4.7], "RPBE": [0.89, 0.89, 3.2, 4.9, 6.0], "bonds_at_the_saddle": "Mo–Cl 2.58 Å", "log10_prefactor": 12.7}, {"step": "MoOCl4* → MoCl4* + O*", "times": "1/2", "note": "In DFT further bonds parted beyond its top.", "rev-vdW-DF2": [-1.16, 0.16, 10.8, 11.0, 11.2], "r²SCAN+rVV10": [-1.18, 0.18, 10.5, 10.8, 11.0], "optB88-vdW": [-1.22, 0.12, 11.1, 11.4, 11.5], "RPBE": [-1.12, 0.12, 11.1, 11.3, 11.5], "bonds_at_the_saddle": "Mo–O 2.56 Å", "log10_prefactor": 12.4}, {"step": "MoCl4* → MoCl4(g)", "times": "1/2", "rev-vdW-DF2": [5.74, 5.74, -42.1, -31.6, -24.3], "r²SCAN+rVV10": [5.91, 5.91, -43.9, -33.1, -25.5], "optB88-vdW": [5.64, 5.64, -41.0, -30.7, -23.5], "RPBE": [3.59, 3.59, -19.2, -12.7, -8.2], "log10_prefactor": 18.9}, {"step": "MoOCl2* + O* → MoO2Cl2*", "times": "1/2", "values": "as above"}, {"step": "MoO2Cl2* → MoO2Cl2(g)", "times": "1/2", "rev-vdW-DF2": [4.99, 4.99, -34.5, -25.3, -18.9], "r²SCAN+rVV10": [5.57, 5.57, -40.6, -30.4, -23.3], "optB88-vdW": [4.94, 4.94, -33.9, -24.9, -18.6], "RPBE": [2.88, 2.88, -12.0, -6.7, -3.1], "log10_prefactor": 18.6}]}, "by_thermodynamics": {"about": "Each reactant's most favourable overall reaction by itself or with the film, whatever its rate, among the calculated solids and this network's gases, by rev-vdW-DF2's free energy at 300 °C.", "MoOCl3": {"reaction": "Mo(s) + MoOCl3(g) → 3/2 MoCl2(s) + 1/2 MoO2(s)", "electronic energy, and free energy at 200, 300 and 400 °C with each gas at 1 bar, in eV": {"rev-vdW-DF2": [-2.56, -1.25, -0.99, -0.74], "r²SCAN+rVV10": [-2.8, -1.49, -1.23, -0.97], "optB88-vdW": [-2.76, -1.45, -1.2, -0.94], "RPBE": [-0.93, 0.38, 0.64, 0.9]}, "agreement": "The functionals disagree on the sign at 300 °C, where they differ by up to 1.87 eV, or 184% of its mean size."}, "Al(CH3)3": {"reaction": "9 Mo(s) + Al(CH3)3(g) → Mo3Al(s) + 3 Mo2C(s) + 9/2 H2(g)", "electronic energy, and free energy at 200, 300 and 400 °C with each gas at 1 bar, in eV": {"rev-vdW-DF2": [-1.52, -3.78, -4.08, -4.39], "r²SCAN+rVV10": [-1.05, -3.31, -3.6, -3.91], "optB88-vdW": [-1.21, -3.47, -3.77, -4.08], "RPBE": [-0.38, -2.64, -2.94, -3.25]}, "agreement": "The functionals agree on the sign at 300 °C, where they differ by up to 1.14 eV, or 32% of its mean size."}}, "decomposition_in_the_gas": {"method": "Single points in Gaussian bases in our DFT code, on PBE0-D3(BJ) structures, for the single steps that a search with the learned potential OrbMol-v2 found likeliest. Saddles have transition-state theory's rates, and bonds that break without one a ceiling, from rejoining at every collision. The rates are for 10 Pa of the vapour in 100 Pa of N2, and are forward ones alone, so less is lost where the products rejoin. Surfaces, chains and routes of several steps aren't counted, and can be far faster. Against 5 measured rates of silanes' and aluminium alkyls' eliminations at high pressure, the rates were off by a mean factor of 18.1 in ωB97M-V, 19.8 in PBE0-D3(BJ) and 86.0 in r²SCAN-D4. As free-energy barriers, in ωB97M-V, 8 differences between them of over 0.2 eV (0.68 on average) were 29% off, and 100% had the right sign. So ωB97M-V missed our pass mark (tenfold, with differences under 50% off and 85% right in sign). No transition metal's rate was checked, nor the slowing at low pressure. These rates aren't in the simulation.", "MoOCl3": {"fastest_at_400_°C": "MoOCl3 → MoOCl2 + Cl", "doubts": ["Some of these results are doubtful; see the notes after them."], "log10 of a ceiling on the calculated channels' forward rate per second at 200, 300 and 400 °C": {"ωB97M-V": [-18.6, -13.0, -9.1], "PBE0-D3(BJ)": [-19.8, -13.9, -9.9], "r²SCAN-D4": [-22.2, -15.8, -11.4], "ωB97M(2)": [-19.8, -13.9, -9.8], "CCSD(T)": [-18.5, -12.8, -9.0]}, "notes_on_the_results": {"doubts": ["The splitting of Mo2O2Cl6 isn't counted as decomposition. In ωB97M-V, 31.3% of the formula units in 10 Pa are single MoOCl3 at 100 °C, and 100% at 400 °C. The total lacks their reactions with each other, and the oligomers' own channels."]}}, "Al(CH3)3": {"fastest_at_400_°C": "Al(CH3)3 → Al(CH3)2 + CH3", "log10 of a ceiling on the calculated channels' forward rate per second at 200, 300 and 400 °C": {"ωB97M-V": [-21.6, -14.8, -9.9], "PBE0-D3(BJ)": [-18.9, -12.6, -8.1], "r²SCAN-D4": [-17.6, -11.4, -7.1], "ωB97M(2)": [-21.1, -14.3, -9.6], "CCSD(T)": [-20.3, -13.7, -9.0]}}}}, "simulated_growth": {"about": "Simulated every 25 °C. Growth is the metal's atoms a nm² in the last cycle, and counts from 0.15. It's unlimited, as in chemical vapour deposition, if it's over 30 or if a dose of the precursor by itself still deposits over a quarter as much after 200 to 1,900 s of it, on the shared steps, which lack any traps or routes that this cycle's add. That deposit may then still be changing, by tenfold or more. What one reactant deposits otherwise is named at about that share, and etching is a net loss of the metal. Such rates assume an endless supply of gas. Self-limited growth needn't be saturated, since the cycle may clear the residues that stop a reactant by itself. A window is where growth is self-limited, the metal's share of the deposit is within 9 at.% of the film's, the precursor doesn't go on depositing with its residues, and no foreign solid is named. One is named only if it's favoured at the end of every dose (in unlimited growth, of the precursor's), among the elements and the incomplete set of compounds, nearly all binary, that were calculated. The face also has to hold over one atom a nm² of each of its foreign elements, even if only in whole ligands, so a solid may be favoured within a window too. Of several, the one that gains most for each of its atoms is named, though another may be more stable. Where the cycles swing, and no solid passes that test in all of them, one that passes it in over half of them is named. Wherever growth passed those tests as self-limited, up to five cycles were also run with the precursor's dose 100 times as long, and likewise with that of any co-reactant with Al or Zn. The precursor's part of a deposit is its metal, and that co-reactant's is all the rest. Unless that part was then under 4.5 atoms a nm², or under 7.5 times the usual growth, whole runs followed with the dose 10 and 100 times as long, and one that swings gives its mean. A rise from one length to the next is steep if each usual dose's length adds over 0.15 atoms a nm², and over a quarter of the usual growth. Growth doesn't count as self-limited where that part passes 45 atoms a nm² (80 for the precursor on a metal, with a co-reactant of Si or B, or with one of Al or Zn where the precursor alone deposits under 0.15) with or after a steep rise, even if it then levels off. Where the hundredfold dose gave under 45, but over 13.5 and over 22.5 times the usual growth, a dose 1,000 times as long was run too, which counts only if its own rise is steep. All those runs start from the clean face, which a longer dose can poison sooner, so a rise can be missed. The amounts are given up to 400 °C, and not for the further runs. All four functionals put every checked deposition from a halide, a carbonyl or RuO4 too far uphill, by about half of its enthalpy's mean size, so a lack of growth, or etching, may be false even where they agree.", "doubt": "MoCl3 or MoCl4 or MoOCl2 leaves as fast as its vapour pressure in the model allows at 50 to 150 and 350 to 375 °C in optB88-vdW. That rate is an upper bound, and the pressure can be several powers of ten off, so any etching, onset or end of growth there is unsure. At 150 °C in r²SCAN+rVV10 the cycles don't settle, but swing, and their mean is given. Such swings need the model's uniform layer, and may not be real.", "rev-vdW-DF2": {"outcomes": {"50 to 300 °C": "no growth of Mo, with solid C favoured", "325 °C": "no growth of Mo, with solid Al2O3 favoured", "350 to 650 °C": "no growth of Mo, with solid C favoured"}, "°C": [100, 150, 200, 250, 300, 350, 400], "Mo in a cycle": [0, 0, 0, 0, 0, 0, 0], "Mo from the precursor alone": [0, 0, 0.0059, 0.13, 0.14, 0.14, 0.18], "still_changing_in_the_last_cycle": "625 to 650 °C", "at_400_°C_where_the_cycles_give_no_growth": {"left_on_each_nm2": {"C2*": 6.7, "Al*": 5.4, "Al(CH3)*": 5.3, "AlO*": 2.2}}}, "r²SCAN+rVV10": {"outcomes": {"50 to 225 °C": "no growth of Mo, with solid C favoured", "250 to 375 °C": "no growth of Mo, with solid Al2O3 favoured", "400 °C": "no growth of Mo, with solid C favoured", "425 to 550 °C": "no growth of Mo, with solid Al2O3 favoured", "575 to 600 °C": "no growth of Mo, with solid C favoured", "625 °C": "self-limited growth, with solid C favoured", "650 °C": "self-limited growth"}, "°C": [100, 150, 200, 250, 300, 350, 400], "Mo in a cycle": [0, 0.11, 0.035, 0, 0, 0, 0], "Mo from the precursor alone": [0, 0, 0, 0, 0, 0, 0], "still_changing_in_the_last_cycle": "175, 550 and 600 °C", "earlier_cycles_that_did_grow_where_the_last_doesn't,_if_ten_or_more": {"175 °C": 22, "250 °C": 20}, "where_the_layer_swings_from_cycle_to_cycle_so_that_the_last_ones'_mean_is_given": "150 °C", "at_400_°C_where_the_cycles_give_no_growth": {"left_on_each_nm2": {"Al*": 13, "C2*": 7.0, "AlCl*": 4.8, "Al(CH3)*": 4.1}}}, "optB88-vdW": {"outcomes": {"50 to 650 °C": "no growth of Mo, with solid C favoured"}, "°C": [100, 150, 200, 250, 300, 350, 400], "Mo in a cycle": [0, 0, 0, 0, 0, 0, 0], "Mo from the precursor alone": [0, 0.0054, 0.0056, 0.067, 0.069, 0.081, 0.076], "at_400_°C_where_the_cycles_give_no_growth": {"left_on_each_nm2": {"Al*": 9.1, "C2*": 6.6, "AlO*": 4.1, "Al(CH3)*": 2.1}}}, "RPBE": {"outcomes": {"50 to 650 °C": "no growth of Mo, with solid C favoured"}, "°C": [100, 150, 200, 250, 300, 350, 400], "Mo in a cycle": [0, 0, 0, 0, 0, 0, 0], "Mo from the precursor alone": [0, 0, 0, 0, 0, 0, -2.0], "still_changing_in_the_last_cycle": "525 °C", "at_400_°C_where_the_cycles_give_no_growth": {"left_on_each_nm2": {"Al*": 14, "C2*": 6.8, "AlO*": 3.2, "Al(CH3)*": 2.5}}}, "rev-vdW-DF2, if every adsorbate crowds every other": {"50 to 350 °C": "no growth of Mo", "375 to 500 °C": "unlimited growth", "525 to 550 °C": "no growth of Mo", "575 to 650 °C": "self-limited growth"}, "rev-vdW-DF2, if a metal atom can join or leave the film with one halogen, as at a kink": {"50 to 275 °C": "no growth of Mo, with solid C favoured", "300 to 325 °C": "no growth of Mo, with solid Al2O3 favoured", "350 to 650 °C": "no growth of Mo, with solid C favoured"}}, "one_simulated_cycle": {"about": "Cycle 100 of rev-vdW-DF2's simulation at 400 °C, on each nm². Only the largest amounts are given.", "doses": [{"dose": "MoOCl3", "gases_given_off_less_taken_up": {}, "left_after_its_purge": {"C2*": 6.7, "Al*": 5.4, "Al(CH3)*": 5.3, "AlO*": 2.2, "C*": 0.85}}, {"dose": "Al(CH3)3", "gases_given_off_less_taken_up": {"CH3(g)": 0.032, "Al(CH3)3(g)": -0.012}, "left_after_its_purge": {"C2*": 6.7, "Al*": 5.4, "Al(CH3)*": 5.3, "AlO*": 2.2, "C*": 0.85}}], "atoms_still_piling_up_in_each_cycle": {"Al": 0.012}}, "simulated_window_up_to_400_°C": {"rev-vdW-DF2": "none", "r²SCAN+rVV10": "none", "optB88-vdW": "none", "RPBE": "none", "agreement": "No functional has one.", "rev-vdW-DF2, if every adsorbate crowds every other": "none", "rev-vdW-DF2, if the steps whose tops weren't found have no barrier": "none", "rev-vdW-DF2, if a metal atom can join or leave the film with one halogen, as at a kink": "none"}}